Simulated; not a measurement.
{"formula": "BaSrMgTeO6", "space_group": "F-43m", "property": "Seebeck coefficient against doping and temperature", "of": {"carriers": "holes"}, "method": {"name": "Boltzmann equation at a constant relaxation time, on r²SCAN's bands with spin–orbit coupling", "program": "The DFT code and BoltzTraP2 26.3.1", "known_error": "In our only tests with gaps over 1 eV in r²SCAN, on three oxides and TiCoSb, whose gaps reach 2.2 eV, it fell short of all 14 measured coefficients, typically by a third."}, "notes": ["BoltzTraP2 interpolated the bands from 66 k-points that symmetry leaves distinct, and misses further points near the edges by about 1 meV.", "Each mass is that of one parabolic band with as many holes and the same conductivity or Seebeck coefficient.", "While one sign of carrier conducts, the coefficient depends on how the relaxation time changes with energy, and not on its length. The second set of values has scattering in proportion to the density of states, which in doped crystals missed measurements by more, nearly always falling short, and sometimes had the wrong sign.", "Doping only moves the Fermi level in the static crystal's bands, which is crude at 10²¹ per cm³. Phonon drag and polarons are left out, and whether the crystal can be so doped or so heated isn't calculated.", "The remaining notes are on the crystal's structure and ground state.", "The gap in r²SCAN is typically 20 to 30% too narrow, by our tests."], "caution": "Some of these results are doubtful; see the notes after them.", "structure": {"cell": {"a": 8.035}, "sites": [["Ba", "4a", 0, 0, 0], ["Sr", "4b", 0.5, 0.5, 0.5], ["Mg", "4c", 0.25, 0.25, 0.25], ["Te", "4d", 0.75, 0.75, 0.75], ["O", "24g", 0.5102, 0.25, 0.25]], "relaxed_in": "r²SCAN", "starting_structure": "a calculated one from the Materials Project"}, "values": {"net_doping_per_cm3": [1e+18, 1e+19, 1e+20, 1e+21], "seebeck_coefficient_microvolt_per_K": {"300 K": [732, 534, 338, 155], "600 K": [807, 609, 411, 215], "900 K": [841, 643, 445, 247]}, "seebeck_coefficient_with_scattering_by_density_of_states_microvolt_per_K": {"300 K": [664, 466, 275, 122], "600 K": [770, 572, 375, 188], "900 K": [813, 615, 417, 222]}, "conductivity_over_relaxation_time_1e18_per_ohm_m_s": {"300 K": [0.014, 0.14, 1.4, 13], "600 K": [0.013, 0.13, 1.3, 12], "900 K": [0.011, 0.11, 1.1, 11]}, "fermi_level_below_the_valence_band_top_eV": {"300 K": [-0.15, -0.09, -0.03, 0.05], "600 K": [-0.36, -0.24, -0.12, 0.01], "900 K": [-0.59, -0.41, -0.23, -0.04]}, "conductivity_mass_in_electron_masses": {"300 K": [2.1, 2.1, 2.1, 2.1], "600 K": [2.2, 2.2, 2.2, 2.3], "900 K": [2.5, 2.5, 2.5, 2.6]}, "seebeck_mass_in_electron_masses": {"300 K": [6.4, 6.4, 6.4, 6.4], "600 K": [5.7, 5.7, 5.7, 5.5], "900 K": [4.9, 4.9, 4.9, 4.7]}, "highest_power_factor_over_relaxation_time_1e10_W_per_m_K2_s": {"300 K": 32, "600 K": 57, "900 K": 67}, "doping_at_that_power_factor_per_cm3": {"300 K": 1e+21, "600 K": 1e+21, "900 K": 1e+21}, "seebeck_coefficient_at_that_power_factor_microvolt_per_K": {"300 K": 155, "600 K": 215, "900 K": 247}, "gap_of_these_bands_eV": 3.14}, "ground_state": {"method": "r²SCAN", "program": "dft", "energy_above_hull_meV_per_atom": 11, "magnetic_order": "none"}, "notes_on_the_results": {"notes": ["The bands have a gap of 3.14 eV, against a gap of 3.14 eV without spin–orbit coupling.", "Within 0.3 eV of their top, the valence bands have maxima at Γ (one valley, shared by 2 bands) and at Γ (one valley, 0.02 eV lower).", "The highest power factor is sought among the dopings of 10¹⁷ to 10²¹ per cm³ that give the coefficient the carriers' own sign, and leave the Fermi level within 0.5 eV of the gap. At 300, 600 and 900 K it is still rising at one of those limits."]}, "run_times": {"this_property": ["r²SCAN+SOC single point with band energies, 2 runs (10 atoms, 4×4×4 k-mesh): 21 s (bands at 10 k-points) and 28 s (bands at 20 k-points) on 4 vCPUs (Intel Xeon).", "r²SCAN+SOC single point with band energies (10 atoms, 4×4×4 k-mesh, bands at 64 k-points): 8 s on 16 vCPUs (AMD EPYC).", "BoltzTraP2, band interpolation and Boltzmann transport (10 atoms, 16 bands, 66 irreducible k-points): 8 s on 4 vCPUs (AMD EPYC).", "BoltzTraP2, band interpolation and search for valleys (10 atoms, 16 bands, 66 irreducible k-points): 3 s on 4 vCPUs (AMD EPYC).", "Together these used 6.1 vCPU-minutes."]}}